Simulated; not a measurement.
{"formula": "Sc2S3", "space_group": "P-1", "property": "Seebeck coefficient against doping and temperature", "of": {"carriers": "holes"}, "method": {"name": "Boltzmann equation at a constant relaxation time, on r²SCAN's bands with spin–orbit coupling", "program": "The DFT code and BoltzTraP2 26.3.1", "known_error": "In our only tests with gaps over 1 eV in r²SCAN, on three oxides and TiCoSb, whose gaps reach 2.2 eV, it fell short of all 14 measured coefficients, typically by a third. Our checks add no k-points between the lines that a note describes, so a value can occasionally be off by several times what they show, above all where many bands cross near an edge, as in a supercell."}, "notes": ["Each mass is that of one parabolic band with as many holes and the same conductivity or Seebeck coefficient.", "The values without an axis are for grains of all orientations side by side. In so low a symmetry the axes are the conductivity's principal ones, which are found anew at each doping and temperature.", "While one sign of carrier conducts, the coefficient depends on how the relaxation time changes with energy, and not on its length. The second set of values has scattering in proportion to the density of states, which in doped crystals missed measurements by more, nearly always falling short, and sometimes had the wrong sign.", "The highest power factor is sought among the dopings of 10¹⁷ to 10²¹ per cm³ that give the coefficient the carriers' own sign, and leave the Fermi level within 0.5 eV of the gap.", "Doping only moves the Fermi level in the static crystal's bands, which is crude at 10²¹ per cm³. Phonon drag and polarons are left out, and whether the crystal can be so doped or so heated isn't calculated.", "The remaining notes are on the crystal's structure and ground state.", "The gap in r²SCAN is typically 20 to 30% too narrow, by our tests."], "caution": "The crystal's structure or ground state is in some doubt; see the notes after the results.", "structure": {"cell": {"a": 6.41, "b": 6.409, "c": 12.266, "alpha": 79.98, "beta": 85.02, "gamma": 60.04}, "sites": [["Sc", "1a", 0, 0, 0], ["Sc", "1g", 0, 0.5, 0.5], ["Sc", "2i", 0.3324, 0.3327, 0], ["Sc", "2i", 0.3329, 0.8409, 0.4778], ["Sc", "2i", 0.3349, 0.7474, 0.7531], ["S", "2i", 0.0086, 0.7069, 0.8806], ["S", "2i", 0.0258, 0.1134, 0.6186], ["S", "2i", 0.3214, 0.4858, 0.6185], ["S", "2i", 0.3335, 0.0309, 0.8806], ["S", "2i", 0.343, 0.6171, 0.1213], ["S", "2i", 0.3467, 0.218, 0.3815]], "relaxed_in": "r²SCAN", "starting_structure": "a guess, made by putting other elements into another crystal's structure, and relaxing or resizing it with learned potentials"}, "values": {"net_doping_per_cm3": [1e+18, 1e+19, 1e+20, 1e+21], "seebeck_coefficient_microvolt_per_K": {"300 K": [502, 310, 145, 44], "600 K": [617, 420, 233, 87], "900 K": [680, 483, 290, 124]}, "seebeck_coefficient_with_scattering_by_density_of_states_microvolt_per_K": {"300 K": [410, 221, 82, 23], "600 K": [533, 337, 160, 41], "900 K": [601, 404, 215, 64]}, "seebeck_coefficient_by_axis_microvolt_per_K": {"best conducting": {"300 K": [501, 309, 145, 43], "600 K": [613, 416, 228, 86], "900 K": [676, 478, 285, 123]}, "second": {"300 K": [507, 314, 147, 41], "600 K": [618, 420, 232, 85], "900 K": [679, 481, 288, 123]}, "third": {"300 K": [487, 294, 139, 60], "600 K": [639, 443, 262, 99], "900 K": [708, 511, 318, 134]}}, "conductivity_over_relaxation_time_1e18_per_ohm_m_s": {"300 K": [0.035, 0.35, 3.1, 24], "600 K": [0.029, 0.29, 2.8, 23], "900 K": [0.026, 0.26, 2.5, 22]}, "conductivity_over_relaxation_time_by_axis_1e18_per_ohm_m_s": {"best conducting": {"300 K": [0.05, 0.49, 4.4, 32], "600 K": [0.041, 0.41, 3.9, 30], "900 K": [0.036, 0.35, 3.4, 29]}, "second": {"300 K": [0.046, 0.45, 4.2, 31], "600 K": [0.039, 0.39, 3.8, 30], "900 K": [0.035, 0.34, 3.4, 28]}, "third": {"300 K": [0.0095, 0.092, 0.74, 10], "600 K": [0.008, 0.08, 0.78, 9.1], "900 K": [0.0081, 0.08, 0.8, 8.3]}}, "undoped_seebeck_coefficient_microvolt_per_K": {"900 K": 84}, "undoped_seebeck_coefficient_with_scattering_by_density_of_states_microvolt_per_K": {"900 K": 501}, "undoped_seebeck_coefficient_by_axis_microvolt_per_K": {"best conducting": {"900 K": 0}, "second": {"900 K": 66}, "third": {"900 K": 866}}, "undoped_conductivity_over_relaxation_time_1e18_per_ohm_m_s": {"900 K": 0.00074}, "undoped_conductivity_over_relaxation_time_by_axis_1e18_per_ohm_m_s": {"best conducting": {"900 K": 0.0011}, "second": {"900 K": 0.001}, "third": {"900 K": 0.00014}}, "undoped_carriers_of_each_sign_per_cm3": {"900 K": 1.6e+16}, "fermi_level_below_the_valence_band_top_eV": {"300 K": [-0.08, -0.02, 0.06, 0.25], "600 K": [-0.23, -0.11, 0.02, 0.24], "900 K": [-0.41, -0.23, -0.04, 0.21]}, "conductivity_mass_in_electron_masses": {"300 K": [0.8, 0.81, 0.9, 1.2], "600 K": [0.96, 0.96, 1.0, 1.2], "900 K": [1.1, 1.1, 1.1, 1.3]}, "seebeck_mass_in_electron_masses": {"300 K": [1.1, 1.1, 1.3, 1.5], "600 K": [1.3, 1.3, 1.4, 1.5], "900 K": [1.4, 1.4, 1.5, 1.6]}, "highest_power_factor_over_relaxation_time_1e10_W_per_m_K2_s": {"300 K": 6.7, "600 K": 19, "900 K": 34}, "doping_at_that_power_factor_per_cm3": {"300 K": 2e+20, "600 K": 4e+20, "900 K": 8e+20}, "seebeck_coefficient_at_that_power_factor_microvolt_per_K": {"300 K": 121, "600 K": 133, "900 K": 141}, "gap_of_these_bands_eV": 1.56}, "ground_state": {"method": "r²SCAN", "program": "dft", "energy_above_hull_meV_per_atom": 12, "magnetic_order": "none"}, "notes_on_the_results": {"notes": ["The bands have a gap of 1.56 eV, against a gap of 1.59 eV without spin–orbit coupling.", "The sums count the calculated bands' states within 1.2 eV of the band edges, with BoltzTraP2's limit on the Fermi function's argument (fd._FD_XMAX) set to 60. For the second set, our script finds the mean squared velocity at each energy in bins of 0.005 meV, on up to eight randomly shifted k-meshes.", "BoltzTraP2 interpolated the bands from 1,228 k-points that symmetry leaves distinct, and misses further points near the edges by about 2 meV. The crystal's lattice planes lie up to 12.1 Å apart, so each k-point near a band edge was put on a line of 12 across the zone, at right angles to those planes. As a check, the sums were repeated with lines of half as many, and with a Fourier series that is smoother from one line to the next, each time with other random shifts. That changes the given tables of Seebeck coefficients and conductivities by 3% or less, with a coefficient's size taken as at least 86 μV/K and at most 500.", "The undoped values hang on the gap, and the coefficient above all on the assumption that electrons and holes have the same relaxation time. At 900 K they hold only for a perfect crystal, since a real one's defects can outnumber so few carriers. At 300 and 600 K so few carriers cross the gap that they aren't given.", "The remaining notes are on the crystal's structure and ground state.", "The crystal lies 12 meV per atom above another structure of this formula, one from the Materials Project in space group Fddd."]}, "run_times": {"this_property": ["r²SCAN+SOC single point with band energies, 5 runs (20 atoms, 24 k-points): from 57 s (bands at 135 k-points) to 2.3 min (bands at 150 k-points) on 16 vCPUs (Intel Xeon), summing to 8.2 min.", "r²SCAN+SOC single point with band energies, 3 runs (20 atoms, 24 k-points): from 2.2 min (bands at 216 k-points) to 2.6 min (bands at 217 k-points) on 16 vCPUs (Intel Xeon), summing to 7.4 min.", "BoltzTraP2, band interpolation and Boltzmann transport, 3 runs (20 atoms, 15 bands): from 28 s (928 irreducible k-points) to 30 s (1,228 irreducible k-points) on 4 vCPUs (AMD EPYC), summing to 86 s.", "Together these used 4.3 vCPU-hours."]}}